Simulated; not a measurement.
{"property": "core-level binding energies and their shifts (XPS)", "surface": "hydroxylated wurtzite ZnO(0001), with 5.6 bridging OH per nm²", "species": "AlEt3 (triethylaluminium), after a reaction on the surface. It is split into C4H10Al (bonded to the surface's O) and C2H5 (bonded to the surface's Zn). Within the adsorbate 1 Al–C bond opened. Within the slab 5 Zn–O bonds opened.", "structure_from": "r²SCAN+rVV10 in our DFT code relaxed it, after a search with a learned potential. That search was for the whole adsorbate and met this product on the way, so other products may lie lower, and the barrier to it wasn't calculated. In that functional it lies at -3.62 eV from the clean slab and the free adsorbate.", "series": ["Core levels of the products of the adsorption of compounds of Al on hydroxylated wurtzite ZnO(0001), with 5.6 bridging OH per nm², changing the ligands", "Core levels of the products of the adsorption of the compounds MEt3 on hydroxylated wurtzite ZnO(0001), with 5.6 bridging OH per nm², changing the central atom M", "Core levels of the products of the adsorption of AlEt3 on hydroxylated (0001) faces of semiconductors, changing the compound", "Core levels of the products of the adsorption of AlEt3 on hydroxylated crystalline oxides, changing the oxide"], "slab": "The slab was cut from the bulk crystal, with 4 bilayers, of which the lowest 2 are held. It has one OH for every two top Zn, at places that were sought with the learned potential PET-MAD and ranked in r²SCAN+rVV10. Its back has H on half of the O, which fills its bands. Here its cell has 27 H, 54 O, 48 Zn, Al and 6 C in all, on 1.08 nm², which makes 0.92 of the added species per nm². The slab is undoped, so the field of the crystal's spontaneous polarisation isn't screened by carriers.", "definition": "A binding energy is the energy that takes one electron out of that atom's core shell, with the other electrons relaxed and the nuclei held, as in the main line of an X-ray photoelectron spectrum (XPS). It counts from the clean face's vacuum level, with the substrate's own lines held where they are on the clean face, as spectra are aligned in practice. A measured spectrum counts from the sample's Fermi level, and so lies several eV lower, so it's the distances between the lines here, the substrate's included, that compare with one. A shift is this line less the other, so that a positive one is a higher binding energy. Its initial-state part is the change in the depth of the shell's Kohn–Sham level without a hole, and its final-state part is the rest, which is negative where the hole is better screened. Satellites, multiplets and vibrations are left out.", "method": "Plane-wave PAW DFT in VASP 6.6.1, in r²SCAN, HSE06 and PBEsol, all on that one structure, with a cutoff of 450 eV, real-space projectors, Gaussian smearing of 0.05 eV, the Γ point, and the Coulomb kernel cut off across the vacuum. The PAW files are H, O, Zn, Al_GW and C. Each energy is the difference of two self-consistent total energies, with and without the hole (ΔSCF). The hole is spherical and has no spin, and the rest of the core is frozen. The runs have no spin. The electron leaves the slab. Our own classical correction turns the thin slab, with a hole in every cell, into a thick solid with one hole. It treats the hole as a charge in a layered dielectric (after Komsa and Pasquarello, Phys. Rev. Lett. 110, 095505, 2013), whose permittivity is the slab's own answer to a field in r²SCAN. With a hole the bands' fillings are held, with few or no empty bands, so VASP's warnings of too few bands and of their order are expected. The energy is minimised until a step gains under 3 meV, or for at most 16 steps (twice, if those still gain over 30), in PBEsol from the ground state's orbitals, and then in each other functional from the last one's. That aims at the state which grows out of the ground state, though where the hole pulls an empty level down, electrons can drift into it. Charges are Bader's, from critic2, and count the hole's own. They're only a rough guide to a shift, since a hole makes its atom's basin swell, and the border between two atoms of one element moves easily. So a species' gain of Bader electrons overstates what the hole draws from the slab, most of all where its atom is bonded to the surface. A bond here is a distance within about 0.4 Å of the sum of two covalent radii. For H that is 0.3 Å, so a line's fragment may be named without an H that bridges to the surface.", "scale": "The calculation gives only differences, so each functional is made to match one measured line of each element, which no shift depends on: Al 2p3/2 at 72.7 eV from the Fermi level in aluminium (as given by Preobrajenski et al., 2021), with HSE06 made to match r²SCAN on AlCl3 gas instead; C 1s at 290.84 eV in CH4 gas (as given by Wang and Chong, 2025); Zn 2p3/2 at 1021.8 eV from the Fermi level in zinc (as given by the X-Ray Data Booklet), with HSE06 made to match r²SCAN on ZnMe2 gas instead; O 1s at 539.9 eV in H2O gas (as given by Ozaki et al., 2016). ", "known_errors": "Our lab check was on OH, water and small molecules on oxides, half of them on TiO₂. r²SCAN missed 14 measured shifts between two lines of one element in one sample by 0.30 eV on average, or 11% of their mean size (HSE06 by 0.31 eV and PBEsol by 0.29 eV), and by 1.1 at most, and had the right sign in 14 of the 14 of 0.2 eV or more. It missed 4 distances between lines of unlike elements by 0.34 eV on average, or 0.16% (HSE06 by 0.26 eV and PBEsol by 0.53 eV), and by 0.5 at most. That met our own marks. It had no case like this one, with such a species on this sort of substrate, so these values' errors may be larger. The scale of Al and Zn is set in a metallic crystal, and carries over to other materials less well. On such scales r²SCAN's binding energies of gases were off from measurements by -0.1 to +0.1 eV for Sn, -1.2 to -0.3 eV for Ti, -1.1 to -0.3 eV for Cr, +0.3 to +0.4 eV for Fe and +0.2 to +0.9 eV for Co (at most 0.3%), and no other element was tested. A distance between such a line and another element's has that error too, and shifts between like compounds should be surer. On the molecules by which we chose the PAW files, r²SCAN's shifts differed on average from those of all-electron PySCF, whose whole core relaxes, by 0.15 eV for Al (6%; 6 molecules; 0.09 eV in the final-state part alone), 0.05 eV for C (1%; 10 molecules; 0.03 eV in the final-state part alone), 0.14 eV for Zn (6%; 3 molecules; 0.29 eV in the final-state part alone) and 0.03 eV for O (2%; 8 molecules; 0.05 eV in the final-state part alone). In tests on a few insulators and semiconductors, a line moved by 0.03 eV on average and 0.16 at most with the holes twice as far apart, at the same coverage (21 holes, in PBEsol); by 0.03 eV on average and 0.10 at most with a thicker slab (9 holes, in PBEsol); by 0.01 eV on average and 0.08 at most with a finer k-mesh (15 holes, in PBEsol); by 0.03 eV on average and 0.13 at most with a cutoff of 600 eV and exact projectors (9 holes, in r²SCAN). Between our thin slabs of one compound, the distance of the substrate's own lines from each other varies by up to about 0.4 eV (0.7 in SrTiO₃). No shift of a surface species from a free molecule was checked against measurements, and such a one also has the error of the face's vacuum level. The lines are for this coverage, and include the field of the species in the other cells. In three PBEsol tests outside metals, a quarter of the coverage moved a line by 0.14 to 0.37 eV, or 14 to 27% of the species' change to the vacuum level. A line also depends on its structure: bonds 0.02 Å shorter moved one molecule's Hf 4f by 0.22 eV.", "not_calculated": "The lines of 1 further sort of atom in or beside the species.", "substrate": {"about": "Its own lines are of a hole on one atom near the clean slab's middle, which is only 5 Å under its outermost atoms, moved by their initial-state shifts to the mean of that element's atoms there.", "doubt": "This polar slab has a field of its own, which tilted the inner levels by about 0.14 eV a bilayer in a PBEsol test of one ending. That lowers the top's lines against the substrate's own by roughly 0.2 eV, which isn't taken out, and can be most of a shift.", "binding_energy_eV": {"Zn 2p3/2": {"r²SCAN": 1024.07, "HSE06": 1024.06, "PBEsol": 1024.09}, "O 1s": {"r²SCAN": 533.28, "HSE06": 533.11, "PBEsol": 533.52}}, "standard_deviation_of_those_atoms'_levels_in_r²SCAN_eV": {"Zn": 0.13, "O": 0.07}, "electronic_permittivity_in_the_slab's_middle_in_r²SCAN": 4.7, "change_of_the_vacuum_level_from_the_clean_face's_in_r²SCAN_eV": 1.38}, "lines": [{"line": "Al 2p3/2", "atom": "Al1", "which_is": "Al in C4H10Al, bonded to 2 C, and to 2 O of the surface", "atoms_like_it_with_itself": 1, "bond_lengths_ang": {"C": [1.97, 2.07], "surface O": [1.77, 1.81]}, "height_over_the_clean_face's_outermost_heavy_atom_ang": 1.4, "binding_energy_eV": {"r²SCAN": 76.4, "HSE06": 76.3, "PBEsol": 76.33}, "shifts": [{"from": "free AlEt3's Al bonded to 3 C", "eV": {"r²SCAN": -2.51, "HSE06": -2.57, "PBEsol": -2.55}, "initial-state_part_in_r²SCAN_eV": -1.37, "final-state_part_in_r²SCAN_eV": -1.14}], "in_r²SCAN": {"bader_charge_without_and_with_the_hole_e": [2.38, 2.58], "species'_gain_of_bader_electrons_with_the_hole": 0.31, "correction_for_the_hole's_images_already_included_eV": 3.34}}, {"line": "C 1s", "atom": "C2", "which_is": "C in C2H5, bonded to 2 H and C, and to Zn of the surface", "atoms_like_it_with_itself": 1, "bond_lengths_ang": {"H": [1.09, 1.1], "C": [1.53], "surface Zn": [2.0]}, "height_over_the_clean_face's_outermost_heavy_atom_ang": 0.9, "binding_energy_eV": {"r²SCAN": 286.49, "HSE06": 286.43, "PBEsol": 286.7}, "shifts": [{"from": "free AlEt3's C bonded to 2 H, C and Al", "eV": {"r²SCAN": -2.87, "HSE06": -2.97, "PBEsol": -2.78}, "initial-state_part_in_r²SCAN_eV": -1.25, "final-state_part_in_r²SCAN_eV": -1.62}], "in_r²SCAN": {"bader_charge_without_and_with_the_hole_e": [-0.29, -1.11], "species'_gain_of_bader_electrons_with_the_hole": 0.36, "correction_for_the_hole's_images_already_included_eV": 3.2}}, {"line": "C 1s", "atom": "C3", "which_is": "C in C4H10Al, bonded to 2 H, C and Al", "atoms_like_it_with_itself": 1, "bond_lengths_ang": {"H": [1.1, 1.1], "C": [1.54], "Al": [1.97]}, "height_over_the_clean_face's_outermost_heavy_atom_ang": 3.3, "binding_energy_eV": {"r²SCAN": 286.69, "HSE06": 286.69, "PBEsol": 286.88}, "shifts": [{"from": "free AlEt3's C bonded to 2 H, C and Al", "eV": {"r²SCAN": -2.67, "HSE06": -2.7, "PBEsol": -2.59}, "initial-state_part_in_r²SCAN_eV": -1.84, "final-state_part_in_r²SCAN_eV": -0.83}], "in_r²SCAN": {"bader_charge_without_and_with_the_hole_e": [-0.61, -1.29], "species'_gain_of_bader_electrons_with_the_hole": 0.17, "correction_for_the_hole's_images_already_included_eV": 3.69}}, {"line": "C 1s", "atom": "C4", "which_is": "C in C4H10Al, bonded to 2 H, C and Al", "atoms_like_it_with_itself": 1, "bond_lengths_ang": {"H": [1.1, 1.1], "C": [1.54], "Al": [2.07]}, "height_over_the_clean_face's_outermost_heavy_atom_ang": 1.1, "binding_energy_eV": {"r²SCAN": 287.14, "HSE06": 287.16, "PBEsol": 287.26}, "shifts": [{"from": "free AlEt3's C bonded to 2 H, C and Al", "eV": {"r²SCAN": -2.22, "HSE06": -2.24, "PBEsol": -2.22}, "initial-state_part_in_r²SCAN_eV": -0.68, "final-state_part_in_r²SCAN_eV": -1.54}], "in_r²SCAN": {"bader_charge_without_and_with_the_hole_e": [-0.67, -1.31], "species'_gain_of_bader_electrons_with_the_hole": 0.21, "correction_for_the_hole's_images_already_included_eV": 3.24}}, {"line": "C 1s", "atom": "C5", "which_is": "C in C2H5, bonded to 3 H and C", "atoms_like_it_with_itself": 1, "bond_lengths_ang": {"H": [1.1, 1.1, 1.1], "C": [1.53]}, "height_over_the_clean_face's_outermost_heavy_atom_ang": 1.4, "binding_energy_eV": {"r²SCAN": 287.62, "HSE06": 287.59, "PBEsol": 287.66}, "shifts": [{"from": "free AlEt3's C bonded to 3 H and C", "eV": {"r²SCAN": -2.73, "HSE06": -2.77, "PBEsol": -2.71}, "initial-state_part_in_r²SCAN_eV": -1.26, "final-state_part_in_r²SCAN_eV": -1.47}], "in_r²SCAN": {"bader_charge_without_and_with_the_hole_e": [-0.01, -1.09], "species'_gain_of_bader_electrons_with_the_hole": 0.2, "correction_for_the_hole's_images_already_included_eV": 3.26}}, {"line": "C 1s", "atom": "C6", "which_is": "C in C4H10Al, bonded to 3 H and C", "atoms_like_it_with_itself": 1, "bond_lengths_ang": {"H": [1.09, 1.09, 1.09], "C": [1.54]}, "height_over_the_clean_face's_outermost_heavy_atom_ang": 4.0, "binding_energy_eV": {"r²SCAN": 287.94, "HSE06": 287.91, "PBEsol": 288.03}, "shifts": [{"from": "free AlEt3's C bonded to 3 H and C", "eV": {"r²SCAN": -2.4, "HSE06": -2.44, "PBEsol": -2.34}, "initial-state_part_in_r²SCAN_eV": -1.48, "final-state_part_in_r²SCAN_eV": -0.92}], "in_r²SCAN": {"bader_charge_without_and_with_the_hole_e": [0.0, -1.09], "species'_gain_of_bader_electrons_with_the_hole": 0.17, "correction_for_the_hole's_images_already_included_eV": 3.78}}, {"line": "C 1s", "atom": "C7", "which_is": "C in C4H10Al, bonded to 3 H and C", "atoms_like_it_with_itself": 1, "bond_lengths_ang": {"H": [1.09, 1.1, 1.1], "C": [1.54]}, "height_over_the_clean_face's_outermost_heavy_atom_ang": 1.5, "binding_energy_eV": {"r²SCAN": 288.13, "HSE06": 288.12, "PBEsol": 288.12}, "shifts": [{"from": "free AlEt3's C bonded to 3 H and C", "eV": {"r²SCAN": -2.22, "HSE06": -2.23, "PBEsol": -2.25}, "initial-state_part_in_r²SCAN_eV": -0.76, "final-state_part_in_r²SCAN_eV": -1.46}], "in_r²SCAN": {"bader_charge_without_and_with_the_hole_e": [0.07, -1.08], "species'_gain_of_bader_electrons_with_the_hole": 0.15, "correction_for_the_hole's_images_already_included_eV": 3.29}}, {"line": "Zn 2p3/2", "atom": "Zn8", "which_is": "surface Zn bonded to 3 O, and to C of the species", "atoms_like_it_with_itself": 1, "bond_lengths_ang": {"O": [2.03, 2.03, 2.04], "species C": [2.0]}, "height_over_the_clean_face's_outermost_heavy_atom_ang": -1.0, "binding_energy_eV": {"r²SCAN": 1023.74, "HSE06": 1023.7, "PBEsol": 1023.78}, "shifts": [{"from": "the substrate's own line", "eV": {"r²SCAN": -0.33, "HSE06": -0.36, "PBEsol": -0.31}, "initial-state_part_in_r²SCAN_eV": -0.08, "final-state_part_in_r²SCAN_eV": -0.25}], "in_r²SCAN": {"bader_charge_without_and_with_the_hole_e": [1.09, 1.67], "correction_for_the_hole's_images_already_included_eV": 3.01}}, {"line": "O 1s", "atom": "O9", "which_is": "surface O bonded to H and Zn, and to Al of the species", "atoms_like_it_with_itself": 1, "bond_lengths_ang": {"H": [1.0], "Zn": [1.98], "species Al": [1.77]}, "hydrogen_bonds": ["donated to O, 1.66 Å from the H"], "height_over_the_clean_face's_outermost_heavy_atom_ang": 0.6, "binding_energy_eV": {"r²SCAN": 534.6, "HSE06": 534.49, "PBEsol": 534.65}, "shifts": [{"from": "the substrate's own line", "eV": {"r²SCAN": 1.33, "HSE06": 1.37, "PBEsol": 1.12}, "initial-state_part_in_r²SCAN_eV": 0.01, "final-state_part_in_r²SCAN_eV": 1.32}], "in_r²SCAN": {"bader_charge_without_and_with_the_hole_e": [-1.46, -0.89], "correction_for_the_hole's_images_already_included_eV": 3.17}}, {"line": "O 1s", "atom": "O10", "which_is": "surface O bonded to H and Zn, and to Al of the species", "atoms_like_it_with_itself": 1, "bond_lengths_ang": {"H": [0.96], "Zn": [2.01], "species Al": [1.81]}, "height_over_the_clean_face's_outermost_heavy_atom_ang": 0.7, "binding_energy_eV": {"r²SCAN": 535.4, "HSE06": 535.3, "PBEsol": 535.4}, "shifts": [{"from": "the substrate's own line", "eV": {"r²SCAN": 2.13, "HSE06": 2.18, "PBEsol": 1.88}, "initial-state_part_in_r²SCAN_eV": 0.64, "final-state_part_in_r²SCAN_eV": 1.49}], "in_r²SCAN": {"bader_charge_without_and_with_the_hole_e": [-1.45, -0.89], "correction_for_the_hole's_images_already_included_eV": 3.2}}, {"line": "Zn 2p3/2", "atom": "Zn11", "which_is": "surface Zn bonded to 4 O", "atoms_like_it_with_itself": 3, "bond_lengths_ang": {"O": [1.96, 1.97, 1.97, 2.01]}, "height_over_the_clean_face's_outermost_heavy_atom_ang": -1.3, "binding_energy_eV": {"r²SCAN": 1024.45, "HSE06": 1024.49, "PBEsol": 1024.42}, "shifts": [{"from": "the substrate's own line", "eV": {"r²SCAN": 0.38, "HSE06": 0.43, "PBEsol": 0.33}, "initial-state_part_in_r²SCAN_eV": 0.18, "final-state_part_in_r²SCAN_eV": 0.2}], "in_r²SCAN": {"bader_charge_without_and_with_the_hole_e": [1.29, 1.88], "range_of_the_like_atoms'_initial-state_shifts_from_this_one_eV": [-0.14, 0.26], "correction_for_the_hole's_images_already_included_eV": 2.98}}, {"line": "Zn 2p3/2", "atom": "Zn12", "which_is": "surface Zn bonded to 3 O", "atoms_like_it_with_itself": 1, "bond_lengths_ang": {"O": [1.94, 1.95, 1.96]}, "height_over_the_clean_face's_outermost_heavy_atom_ang": -1.3, "binding_energy_eV": {"r²SCAN": 1024.53, "HSE06": 1024.55, "PBEsol": 1024.49}, "shifts": [{"from": "the substrate's own line", "eV": {"r²SCAN": 0.46, "HSE06": 0.49, "PBEsol": 0.4}, "initial-state_part_in_r²SCAN_eV": 0.47, "final-state_part_in_r²SCAN_eV": -0.01}], "in_r²SCAN": {"bader_charge_without_and_with_the_hole_e": [1.24, 1.79], "correction_for_the_hole's_images_already_included_eV": 3.0}}], "agreement_of_the_functionals": {"shifts_whose_sign_they_agree_on": 12, "shifts_whose_sign_they_disagree_on": 0, "their_mean_span": "0.11 eV, or 6% of the shifts' mean size"}, "clean_face's_top_atoms'_binding_energies_in_r²SCAN_eV": ["O bonded to H and 3 Zn, 0.0 Å deep: 534.63", "Zn bonded to 5 O, 1.1 Å deep: 1024.53", "Zn bonded to 4 O, 1.4 Å deep: 1024.38", "O bonded to 4 Zn, 1.7 Å deep: 533.29", "O bonded to 4 Zn, 2.1 Å deep: 533.06"], "structure": {"about": "In Å, with z along the outward normal. The atoms with lines are numbered, and the rest of the species and the slab's nearest atoms follow.", "cell_ang": [[11.174, 0.0, 0.0], [-5.587, 9.677, 0.0], [0.0, 0.0, 26.0]], "atoms": ["Al1 0.00 0.00 0.00", "C2 -1.64 -3.64 -0.45", "C3 0.22 -0.05 1.96", "C4 -2.04 0.04 -0.32", "C5 -2.69 -4.65 0.02", "C6 -0.21 -1.36 2.62", "C7 -2.64 1.40 0.07", "Zn8 -1.76 -3.29 -2.42", "O9 0.88 1.34 -0.75", "O10 0.77 -1.46 -0.73", "Zn11 1.04 -1.72 -2.70", "Zn12 -1.73 -0.08 -2.68", "H -3.63 1.32 0.52", "H -2.00 1.94 0.78", "H -2.74 2.06 -0.80", "H -2.77 -0.48 -0.96", "H -2.11 -0.63 0.56", "H 0.33 -2.22 2.21", "H -0.04 -1.37 3.70", "H -1.28 -1.57 2.47", "H -0.31 0.79 2.43", "H 1.28 0.14 2.17", "H -2.62 -4.89 1.09", "H -3.70 -4.28 -0.15", "H -2.62 -5.61 -0.51", "H -0.64 -4.02 -0.20", "H -1.76 -2.72 0.13", "H 0.37 -2.28 -0.40", "H 0.47 2.24 -0.64", "O -0.83 -1.69 -3.29", "O -0.76 1.50 -3.31", "O -3.62 -0.11 -3.19", "O 2.06 -0.13 -3.24", "O 1.99 -3.40 -3.11", "Zn 1.14 1.52 -2.71", "O -3.65 -3.30 -3.16", "O -0.81 -4.77 -3.44", "H -0.06 -6.34 -0.50", "Zn -1.57 3.19 -2.72", "O -0.24 3.63 -1.21", "Zn -1.62 -6.41 -2.77", "Zn -4.68 1.51 -2.53", "Zn -4.68 -4.90 -2.57", "H -0.54 4.34 -0.63", "O -5.84 -3.11 -1.31", "O -3.47 3.04 -3.20", "H -5.84 0.08 -0.46", "Zn -4.74 -1.71 -2.54", "O 0.03 -6.45 -1.45", "H -6.05 -2.75 -0.45", "O -3.54 -6.48 -3.18"]}, "run_times": ["the ground state of a slab in VASP, in PBEsol and then r²SCAN and then HSE06, with its answer to a field (136 atoms): 2,272 s on 16 vCPUs (AMD EPYC).", "a core hole of a slab in VASP, in PBEsol and then r²SCAN and then HSE06, 12 runs (136 atoms): 1,165 to 3,013 s each on 16 vCPUs (AMD EPYC, Intel Xeon)."]}